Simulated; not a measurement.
{"formula": "OsSbS", "space_group": "P2_1/c", "property": "lattice thermal conductivity", "of": {"temperature_K": 300}, "method": {"name": "the phonons' Boltzmann equation with three-phonon, four-phonon and isotope scattering, and wave-like tunnelling between branches, on forces from r²SCAN", "program": "The DFT code, phono3py 4.13 and FourPhonon 1.3, with our own scripts for the force constants", "known_error": "In our test of r²SCAN near 300 K on 44 crystals that are bonded in three dimensions, it lay typically 13% above single crystals' measured values and 50% above polycrystals', and one in ten was off by a factor of 2."}, "notes": ["The conductivity is a mean over directions, for the perfect lattice as it is at 0 K, whether or not that survives to this temperature.", "The force constants were fitted to the forces in 118 randomly displaced supercells, with Born charges found by perturbation theory with r²SCAN.", "The strongest bonds set the cubic forces' share, which says little of a loosely held atom.", "The carriers' medians are weighted by the heat that each mode carries, and that of the free path needn't be the product of the other two. These medians follow whichever modes still carry the heat, so more scattering can raise them.", "Branches are counted from the lowest at each wavevector.", "The phonons' mesh has 729 wavevectors, and a listed mode's share of the heat is that of all its equivalent wavevectors together. The modes nearest Γ also stand for the longer waves that the mesh misses, so their shares, and those of the lowest frequencies, depend on the mesh.", "The grains' walls are taken to scatter every phonon. The values by axis within one grain include tunnelling.", "The crystal is taken as perfectly ordered, and any mixing of its elements on one kind of site, as in a solid solution, would usually lower the conductivity, and greatly if their masses differ widely.", "Wavevectors q are in the reciprocal axes of the conventional cell.", "The values leave out spin–orbit coupling.", "The remaining notes are on the crystal's structure and ground state.", "The gap in r²SCAN is typically 20 to 30% too narrow, by our tests."], "values": {"conductivity_W_per_m_K": 28, "conductivity_by_axis_W_per_m_K": {"a": 30, "b": 24, "c": 30}, "principal_conductivities_W_per_m_K": [24, 28, 33], "isotopically_pure_conductivity_W_per_m_K": 29, "conductivity_in_100_nm_grains_W_per_m_K": 13, "conductivity_by_axis_within_one_100_nm_grain_W_per_m_K": {"a": 12, "b": 11, "c": 13}, "frequency_below_which_heat_is_carried_in_100_nm_grains_cm-1": {"50%": 98, "90%": 153}, "percent_of_heat_by_the_lowest_three_branches_in_100_nm_grains": 56, "lattice_thermal_diffusivity_mm2_per_s": 14, "isochoric_heat_capacity_MJ_per_m3_K": 1.99, "heat_carriers": {"median_free_path_nm": 130, "median_speed_km_per_s": 2.9, "median_lifetime_ps": 42, "percent_of_heat_capacity_that_carries_half_the_heat": 2.1}, "frequency_below_which_heat_is_carried_cm-1": {"50%": 74, "90%": 135}, "percent_of_heat_by_frequency_cm-1": {"0 to 20": 5, "20 to 40": 14, "40 to 60": 16, "60 to 80": 20, "80 to 100": 15, "100 to 120": 11, "120 to 140": 11, "140 to 160": 4, "over 160": 4}, "percent_of_heat_by_branch": {"1": 29, "2": 20, "3": 24, "4": 4, "5": 5, "6": 4, "7 to 36": 14}, "modes_that_carry_the_most_heat": [{"branch": 3, "at": "q = (1/9, 0, −1/9)", "equivalent_wavevectors": 2, "frequency_cm-1": 36, "speed_km_per_s": 4.9, "lifetime_ps": 250, "percent_of_heat": 2.0}, {"branch": 1, "at": "q = (0, 1/9, 0)", "equivalent_wavevectors": 2, "frequency_cm-1": 17, "speed_km_per_s": 2.8, "lifetime_ps": 520, "percent_of_heat": 1.3}, {"branch": 3, "at": "q = (0, 0, 1/9)", "equivalent_wavevectors": 2, "frequency_cm-1": 35, "speed_km_per_s": 5.4, "lifetime_ps": 130, "percent_of_heat": 1.3}, {"branch": 3, "at": "q = (1/9, 1/9, 0)", "equivalent_wavevectors": 4, "frequency_cm-1": 47, "speed_km_per_s": 5.2, "lifetime_ps": 81, "percent_of_heat": 1.2}, {"branch": 3, "at": "q = (0, 1/9, 1/9)", "equivalent_wavevectors": 4, "frequency_cm-1": 46, "speed_km_per_s": 5.2, "lifetime_ps": 80, "percent_of_heat": 1.2}, {"branch": 1, "at": "q = (1/9, 0, 0)", "equivalent_wavevectors": 2, "frequency_cm-1": 19, "speed_km_per_s": 3.0, "lifetime_ps": 380, "percent_of_heat": 1.1}, {"branch": 1, "at": "q = (0, 0, 1/9)", "equivalent_wavevectors": 2, "frequency_cm-1": 19, "speed_km_per_s": 3.1, "lifetime_ps": 340, "percent_of_heat": 1.1}, {"branch": 2, "at": "q = (1/9, 1/9, −1/9)", "equivalent_wavevectors": 4, "frequency_cm-1": 30, "speed_km_per_s": 3.2, "lifetime_ps": 180, "percent_of_heat": 1.1}], "heat_capacity_weighted_anharmonic_linewidth_percent_of_frequency": 0.3, "cubic_forces_at_classical_thermal_displacements_percent_of_harmonic": 11, "four_phonon_percent_of_heat_carrying_phonons_scattering": 3, "tunnelling_percent_of_conductivity": 0}, "structure": {"cell": {"a": 6.243, "b": 6.164, "c": 6.252, "beta": 111.48}, "sites": [["Os", "4e", 0.2044, 0.0132, 0.1978], ["Sb", "4e", 0.3509, 0.6296, 0.1277], ["S", "4e", 0.1466, 0.1323, 0.8197]], "relaxed_in": "r²SCAN", "starting_structure": "a calculated one from the Materials Project"}, "ground_state": {"method": "r²SCAN", "program": "dft", "energy_above_hull_meV_per_atom": 0, "magnetic_order": "none"}, "notes_on_the_results": {"notes": ["The direction of the lowest principal value lies along b.", "The conductivity would be 3% higher without four-phonon scattering, and 1% lower in the relaxation-time approximation.", "Our own correction for the longest sound waves, which phono3py's mesh samples poorly, gives 9% of the conductivity.", "By the fitted force constants, the lowest optical mode at Γ is 109 cm⁻¹, with 69% of its kinetic energy on Sb and 26% on Os; and the lowest mode of the waves that double the cell, at q = (1/2, 0, 0), is 71 cm⁻¹, moving the atoms mostly along c, with 61% of its kinetic energy on Os, 29% on Sb and 11% on S. A mode can be low because its atoms are heavy, so these shares needn't show which atom is held most loosely.", "A separate calculation of its harmonic spectrum, by frozen waves, found no imaginary mode at its own wavevectors."]}, "run_times": {"this_property": ["Drawing of randomly displaced supercells: 2 s on 4 vCPUs (AMD EPYC).", "r²SCAN single point, 98 runs: from 7 s (36 atoms, 12 k-points) to 38 s (60 atoms, 16 k-points) on 16 vCPUs (AMD EPYC), summing to 24 min.", "r²SCAN single point, 24 runs: from 18 s (36 atoms, 2×2×2 k-mesh) to 29 s (48 atoms, 6 k-points) on 4 vCPUs (AMD EPYC), summing to 8.8 min.", "r²SCAN DFPT permittivity and Born charges with their ground state (12 atoms, 5×5×5 k-mesh, further k-points of its own for the field's response): 39 s on 16 vCPUs (AMD EPYC).", "phono3py and FourPhonon, phonon Boltzmann transport with three-phonon scattering and randomly sampled four-phonon processes, after a fit of force constants to given forces (12 atoms, 729 three-phonon q-points): 5.7 min on 16 vCPUs (AMD EPYC).", "Together these used 8.8 vCPU-hours."]}}